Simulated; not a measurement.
{"formula": "BiIn2Se4", "space_group": "I4/m", "property": "relaxed structure and formation energy", "method": {"name": "r²SCAN+rVV10", "program": "our DFT code"}, "notes": ["A learned potential took the relaxation's first steps, and DFT finished it. No distortion of lower symmetry was looked for, except any that an order of spins or orbitals brings, so the crystal may be unstable against one.", "The values with spin–orbit coupling rest on a further run, with no atom moved and the spins started along c. All the others leave it out. In our tests on six compounds, our DFT code and VASP differed by 0.01 eV per atom on average in the coupling's effect on the formation energy.", "The hull is built from a list of measured and predicted phases of these elements, in the same method. Most of those were relaxed by a learned potential and then loosely by DFT, which in a few left the potential's cell as it was.", "Without spin–orbit coupling, which lowers free atoms of Tl, Pb, Bi and Po, the cohesive energy is too high.", "The formation energy is relative to rhombohedral Bi, fcc In and trigonal Se.", "Its gap is called direct or indirect in the zone of the magnetic cell, which is twice as large as the crystal's primitive cell and folds its bands.", "Without spin–orbit coupling, the gap in r²SCAN+rVV10 of a compound of Pb, Bi or Po can be far wider than the real one, as it is in PbTe and Bi₂Te₃.", "With spin–orbit coupling a gap in r²SCAN+rVV10 is usually too narrow, so it needn't be nearer the real one than the gap without.", "r²SCAN+rVV10 can choose the wrong magnetic order, or give one to a crystal that really has none."], "structure": {"cell": {"a": 7.779, "c": 6.863}, "sites": [["Bi", "2a", 0, 0, 0], ["In", "4d", 0, 0.5, 0.25], ["Se", "8h", 0.1889, 0.3306, 0]], "relaxed_in": "r²SCAN+rVV10", "before_relaxation": {"source": "a calculated one from the Alexandria database", "space_group": "I4/m", "cell": {"a": 8.034, "c": 6.989}, "sites": [["Bi", "2a", 0, 0, 0], ["In", "4d", 0, 0.5, 0.25], ["Se", "8h", 0.1767, 0.3263, 0]]}}, "values": {"formation_energy_eV_per_atom": -0.512, "energy_above_hull_meV_per_atom": 82, "cohesive_energy_eV_per_atom": 3.18, "band_gap_eV": 1.11, "gap_is_direct": false, "least_direct_gap_eV": 1.31, "density_g_per_cm3": 6.03, "volume_Å3_per_atom": 29.67, "magnetic_order": "antiferromagnetic", "kind_of_order_is_decided_in_this_method": true, "net_moment_μB_per_formula_unit": 0.0, "formation_energy_with_spin_orbit_eV_per_atom": -0.494, "band_gap_with_spin_orbit_eV": 0.84, "dimensions_of_bonding": 3, "is_polar": false, "nearest_neighbours_Å": {"In–Se": 2.62, "Bi–Se": 2.96}, "neighbours": {"Bi": "4 Se at 2.96 Å [BiSe₄ square]", "In": "4 Se at 2.62 Å [InSe₄ tetrahedron, angles 98 to 115°]", "Se": "2 In at 2.62 Å (82° apart) and 1 Bi at 2.96 Å"}, "shortest_distances_of_other_pairs_Å": {"In–In": 3.43}, "lowest_mixture_of_other_formulas": [{"formula": "In2Se3", "space_group": "I4_1/amd", "share_of_atoms": 0.625, "formation_energy_eV_per_atom": -0.674, "structure_is_by_analogy": true}, {"formula": "Bi2Se3", "space_group": "R-3m", "share_of_atoms": 0.268, "formation_energy_eV_per_atom": -0.439, "structure_is_from": "the Materials Project"}, {"formula": "BiInSe", "space_group": "Pnma", "share_of_atoms": 0.107, "formation_energy_eV_per_atom": -0.452, "structure_is_by_analogy": true}], "energy_above_that_mixture_meV_per_atom": 75}, "notes_on_the_results": {"notes": ["Through its 4 Se, Bi shares corners with 8 In. Through its 4 Se, In shares edges with 2 In, and corners with 4 Bi.", "The crystal lies 82 meV per atom above another structure of this formula, one built by analogy with a form of BiGa₂Se₄, in space group P4/nnc. That structure has a formation energy of −0.594 eV per atom and 29.9 Å³ per atom, and is listed with 28 atoms in its primitive cell. On its own mesh of k-points, that structure's gap is 2.0 eV in r²SCAN+rVV10."], "on_the_method": {"known_error": "On compounds with a large volume per atom in our tests, it missed measured formation enthalpies by 0.06 eV per atom and volumes by 1.7% on average. Its competing phases and elements may have used any of our builds. Put on one zero, their energies agreed within 0.13 meV per atom in nine of ten, but about one magnetic run in fifty ended in another state."}}, "run_times": {"relaxation_and_ground_state": ["The learned potential PET-MAD, first guess at the structure, which DFT may not use (7 atoms): 15 s on 4 vCPUs (Intel Xeon).", "Our DFT code, r²SCAN+rVV10 single point, 6 runs: from 9 s (7 atoms, 45 k-points, spin-polarised) to 16 s (7 atoms, 192 k-points, spin-polarised) on 4 vCPUs (AMD EPYC), summing to 72 s.", "Our DFT code, r²SCAN+rVV10 single point, 3 runs (14 atoms, spin-polarised): from 10 s (48 k-points, light settings) to 14 s (96 k-points) on 16 vCPUs (AMD EPYC), summing to 38 s.", "Our DFT code, r²SCAN+rVV10 relaxation (7 atoms, 96 k-points, spin-polarised, 6 steps): 11 s on 16 vCPUs (AMD EPYC).", "Our DFT code, r²SCAN+rVV10 single point with band energies, 3 runs (14 atoms, spin-polarised): from 7 s (18 k-points, bands at 12 k-points) to 26 s (96 k-points, bands at 43 k-points) on 16 vCPUs (AMD EPYC), summing to 57 s.", "Our DFT code, r²SCAN+rVV10+SOC single point with band energies, 2 runs (14 atoms, 18 k-points): 25 s (with a search for the band edges over many further k-points) and 30 s (bands at 12 k-points) on 16 vCPUs (AMD EPYC).", "Together these used 49 vCPU-minutes."]}}